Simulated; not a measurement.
{"formula": "CaMgCu2Si2", "space_group": "P-3m1", "property": "optical response and colour of a metal", "method": {"name": "r²SCAN", "program": "dft", "known_error": "In our tests on 21 metals, its reflectance near 633 nm missed the measured one by 4 percentage points in the median, but by 19 to 28 in copper, TiN and AuAl₂, and in an earlier test by 38 in VN."}, "notes": ["The spectrum is that of independent particles, without local fields or spin–orbit coupling. The free electrons' damping isn't calculated, but taken as 0.1 eV. The transitions between bands are smeared by 0.1 eV, and their lifetimes, which would smooth peaks and dips, are left out.", "A reflectance is a flat surface's at normal incidence, and the colour is that of its mirror reflection in daylight. They and ε are means over polarisations. The film is free-standing and has that mean ε, and the sunlight is AM1.5G. The sphere is far smaller than the wavelength, and a value for a range is a mean over photon energy. The dip is the lowest clear local minimum from 390 to 750 nm, and its place is only rough.", "r²SCAN puts the filled d bands of Cu too high, so any transitions from them begin too low, in a true metal by some tenths of an eV.", "The lowest plasmon is taken as the first energy at which ε₁ rises through zero with an ε₂ under 2, or under 5 if that zero is sharp. The strongest peak of energy loss can lie far higher."], "values": {"unscreened_plasma_energy_of_free_electrons_eV": 4.88, "least_unscreened_plasma_energy_over_polarisations_eV": 4.42, "polarisation_of_plasmon_and_onset": "across c", "lowest_plasmon_eV": 1.87, "interband_onset_eV": null, "width_of_clear_window_above_plasmon_eV": 0.0, "reflectance_percent": {"450 nm": 45, "550 nm": 39, "633 nm": 31, "650 nm": 34}, "permittivity_at_633_nm": {"ε1": 1.2, "ε2": 6.9}, "dip_in_reflectance": {"wavelength_nm": 620, "reflectance_percent": 31}, "interband_ε2": {"0.5 eV": 40, "0.75 eV": 19, "1 eV": 13, "1.25 eV": 13, "1.5 eV": 14, "2 eV": 6.4, "3 eV": 17, "5 eV": 8.2}, "colour_CIELAB": {"L*": 68, "a*": -3, "b*": -9, "C*": 9}, "sunlight_absorbed_by_an_opaque_piece_percent": 47, "daylight_through_a_10_nm_film_percent": 40, "width_of_hyperbolic_range_eV": 0.0, "absorption_of_a_small_sphere_in_water_um2_per_um3": {"400 to 700 nm": 15, "700 to 1350 nm": 9.5}, "mean_interband_ε2_from_800_to_2500_nm": 18}, "structure": {"cell": {"a": 4.128, "c": 6.914}, "sites": [["Ca", "1a", 0, 0, 0], ["Mg", "1b", 0, 0, 0.5], ["Cu", "2d", "1/3", "2/3", 0.3178], ["Si", "2d", "1/3", "2/3", 0.7143]], "relaxed_in": "r²SCAN", "starting_structure": "a calculated one from the Alexandria database"}, "ground_state": {"method": "r²SCAN", "program": "dft", "energy_above_hull_meV_per_atom": 85, "magnetic_order": "none"}, "notes_on_the_results": {"notes": ["The free electrons' plasma energy is 4.88 eV (5.1 across c and 4.4 along c). The plasmon is given for light polarised across c, where the crystal conducts best. With the transitions between bands, the lowest plasmon lies at 1.87 eV, where that polarisation's ε₁ rises through zero and ε₂, with the free electrons' part, is 4.8. With such a loss a zero counts only if its width is under a fifth of its energy, and this one's width is 0.30 eV, which depends on the assumed damping. By axis, the lowest plasmons are: 1.87 eV across c and none under 8 eV (a zero at 0.99 eV is too damped) along c.", "Up to 8 eV, the mean ε₂ of the transitions between bands has a local peak of 17 at 3.0 eV. For light polarised across c, the ε₂ of the transitions between bands is already over 1 at 0.3 eV, the lowest energy that is looked at, so no onset is given. It is over 1 at the plasmon, so no clear window, in which it would stay under 1, opens there.", "At 633 nm, by axis, ε is 3.0 + 4.4i across c and −2.5 + 12i along c. Depending on the polarisation, it reflects 21% across c and 50% along c, a contrast of 29 points.", "Between 0.5 and 5 eV, a small sphere of it in water absorbs with its most prominent peak at 1.82 eV, where its cross-section for each volume is 25 μm² per μm³ and ε is −1.6 + 5.5i for the polarisation that absorbs most. By 5 eV that cross-section has risen further, to 64. The sphere's plasmon needs ε₁ near −3.5 and a small ε₂.", "From 4.02 eV to 4.79 eV, ε₁ is negative for one polarisation and positive for another, and that is the widest of several such stretches. But to count as hyperbolic it has to be larger in size than ε₂ in both, and no such range is 0.05 eV wide. Within that stretch it comes nearest at 4.24 eV, where ε is −2.2 + 10i across c and 1.1 + 8.5i along c."]}, "run_times": {"this_property": ["r²SCAN single point with independent-particle optics (6 atoms, 756 k-points, 70 bands, k·p interpolation between the k-points): 47 s on 4 vCPUs (AMD EPYC)."]}}